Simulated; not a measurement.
{"formula": "Y3GaO6", "space_group": "Cmc2_1", "property": "barrier to an ion's migration", "of": {"ion": "O", "charge": -2, "mechanism": "vacancy", "path": "the easiest"}, "method": {"name": "HSE06 in a supercell, on paths from nudged elastic bands in the learned potential PET-MAD", "program": "The DFT code, with UPET 0.3.1 and ASE 3.30 for the paths", "known_error": "In our tests on 21 barriers of charged defects in insulators, nearly all of them vacancies, HSE06 missed the measured one by 0.16 eV on average and was too low in 17, where r²SCAN missed by 0.13 eV."}, "notes": ["The barrier is the least energy, above the lowest form of one isolated vacancy, at which the hops that were found join into an endless path. The energy to make the vacancy, its binding to other defects, and zero-point motion are left out.", "The supercell has 80 atoms and repeats every 10.4 Å, with the crystal's lattice held. The vacancy is made by removing O²⁻, against a uniform background charge, so no polaron goes with it. The lattice is r²SCAN's, and HSE06's own could give another barrier. The potential has no notion of charge, so its own energies may be those of another charge.", "The potential's own figures come from structures that the learned potential PET-MAD relaxed and DFT didn't. The potential was trained on r²SCAN, and has no notion of charge.", "HSE06 samples the supercell's whole zone with one special k-point.", "The limiting hop is that of DFT's path, and needn't be the one that sets the potential's own barrier.", "Within one search, any second potential only recalculates the energies, with no atom moved, and its figures aren't given here.", "An element's sites are numbered in the order in which the structure lists them.", "The search follows a limited number of forms and hops, and can miss a lower path.", "Fixed settings of the search for hops, unless a run says otherwise: BFGS relaxes the defect's forms to 0.015 eV/Å or for 150 steps, whichever comes first. Each hop is first relaxed halfway along, in up to 5 of the roomiest ways past the atoms in between. Only hops that may bear on a barrier, and a few more, get a band, by one of those ways. Another way gets one only if its middle lies below that band's top, so a lower way can be missed. A band starts with 5 to 9 images between its ends, and has springs of 1 eV/Å² and the improved tangent. FIRE moves it to 0.3 eV/Å or for 25 steps, and then, with its top image climbing and looser limits for the others, to 0.04 eV/Å or for 80 steps. A band that passes a resting place is split there. A top image that hasn't settled is then moved on its own, by BFGS. A hop is given up if its ends relax to other places, if over 0.12 eV/Å is left on its top image, or if an atom jumps over 2.2 Å between images. In a larger cell BFGS relaxes each form and saddle to 0.01 eV/Å or for 110 steps, with a saddle kept from moving along its unstable mode, or along its band if none is found. It counts as lost there if its fastest atom's distance to one of its 4 nearest neighbours changes by over 0.3 Å. Any band still running 120 minutes into the search is stopped, and so is any relaxation at 180 minutes.", "Fixed settings of the denser bands in PET-MAD: up to 12 hops that still have no saddle, and may decide the easiest path or the barrier that was asked for, get such bands from two starts, and keep the lower. Those have 7 to 35 images between their ends, whatever number the run has set, and springs of 5 eV/Å². FIRE moves them whole for up to 250 steps, and only then do their top images climb, by BFGS. They are given up 220 minutes into the search, and in this potential the search's other two limits on time are 180 minutes longer than usual.", "Fixed settings of DFT's correction of a hop: it takes up to 10 quasi-Newton steps, which start from the potential's force constants and move no atom over 0.2 Å. They end once the next is predicted to change the energy by under 0.02 eV, or 0.06 after the last that is allowed, and that change is added. A saddle whose first forces reach 0.15 eV/Å (rms) is also tested by a step off it, if any step is left. HSE06 takes its own such steps after the semilocal functional's, from that one's geometry and force constants wherever it has settled the cell.", "The remaining notes are on the crystal's structure and ground state.", "The gap in r²SCAN is typically 20 to 30% too narrow, by our tests."], "caution": "Some of these results are doubtful; see the notes after them.", "structure": {"cell": {"a": 8.845, "b": 11.095, "c": 5.403}, "sites": [["Y", "4a", 0, 0.1023, 0], ["Y", "8b", 0.1933, 0.3946, 0.0466], ["Ga", "4a", 0, 0.3068, 0.5785], ["O", "4a", 0, 0.2849, 0.2419], ["O", "4a", 0, 0.4601, 0.7219], ["O", "8b", 0.1575, 0.2361, 0.7564], ["O", "8b", 0.1604, 0.0166, 0.2742]], "relaxed_in": "r²SCAN", "starting_structure": "a calculated one from the Materials Project"}, "values": {"barrier_eV": 0.83, "path_crosses_the_crystal": "along c", "hops_calculated_in_DFT": [{"between": "O4 and O4", "length_Å": 2.73, "direction": "in the bc plane", "saddle_above_the_lowest_form_eV": 0.83}, {"between": "O4 and O4", "length_Å": 2.84, "direction": "along a", "saddle_above_the_lowest_form_eV": 0.86}, {"between": "O4 and O2", "length_Å": 3.03, "saddle_above_the_lowest_form_eV": 1.05}, {"between": "O2 and O2", "length_Å": 2.84, "direction": "in the bc plane", "saddle_above_the_lowest_form_eV": 1.08}, {"between": "O4 and O3", "length_Å": 3.18, "saddle_above_the_lowest_form_eV": 1.29}, {"between": "O4 and O3", "length_Å": 2.81, "direction": "along b", "saddle_above_the_lowest_form_eV": 1.33}, {"between": "O3 and O3", "length_Å": 3.17, "saddle_above_the_lowest_form_eV": 1.78}], "energy_above_the_lowest_form_eV": {"O4": 0.0, "O2": 0.37, "O3": 0.57, "O1": 2.0}, "neighbours_of_the_moving_ion": {"at_the_limiting_saddle": "2 Y at 2.07 to 2.11 Å and 5 O at 2.80 to 3.27 Å", "nearest_other_atom_there": "Y at 2.96 Å", "nearest_Y_there_had_they_not_moved": "1.84 Å", "nearest_Y_when_it_is_on_its_lattice_site": "4 at 2.19 to 2.29 Å"}, "by_the_learned_potential_alone": {"barrier_without_size_correction_eV": null, "energies_along_the_limiting_hop_without_size_correction_eV": [0.75, 1.02, 1.48, 1.66, 1.37, 1.0, 0.76], "limiting_hop_bows_by_Å": 0.4}}, "ground_state": {"method": "r²SCAN", "program": "dft", "energy_above_hull_meV_per_atom": 1, "magnetic_order": "none"}, "notes_on_the_results": {"notes": ["As the potential relaxes it in this supercell, without DFT, the vacancy is lowest at O2. It is 0.06 eV higher at O1, 0.09 eV higher at O3 and 0.75 eV higher at O4. As DFT relaxed O2, an atom moved 0.8 Å, so its energy may be another form's. As DFT relaxed O3, an atom moved 0.8 Å, so its energy may be another form's.", "The potential's figures are counted from its own lowest form, which it puts 0.75 eV below the one that is lowest in HSE06.", "The barrier isn't corrected for the strain between the defect and its periodic copies, which is often worth 0.1 eV. The potential's correction, from a cell of 320 atoms (15.5 Å), wasn't applied, since the potential misses HSE06's energy for a form or saddle here by over 0.2 eV. With the larger cell's energies, the potential's own barrier would go from 1.58 to 0.73 eV. No elastic band was run there, and its forms and saddles were only relaxed again, so one of them may have turned into another. By a sum over point charges, the charge's interaction with its copies makes the barrier too high by about 0.5 eV divided by the static permittivity, which wasn't calculated.", "For comparison, r²SCAN by the DFT code puts the limiting saddle 0.83 eV above the same form of the vacancy, in the same supercell, where HSE06 has 0.83.", "On the vacancy and the saddle as r²SCAN had relaxed them, HSE06 found forces of 0.06 and 0.07 eV/Å (rms), for which the change from relaxing, under 0.02 eV, was only estimated.", "Of 25 candidate hops, the potential has a finished band for 17. With no correction for the cell's size, it has the limiting hop's top at 1.66 eV. The lowest hops that this calculation left to the potential are one from O2 to O1, of 2.83 Å along b, with its top at 1.98 eV; one from O2 to O3, of 2.85 Å, at 2.10 eV; one from O3 to O3, of 2.79 Å along a, at 2.11 eV. Those with no finished band include one from O2 to O1, of 3.24 Å in the bc plane, whose roughly relaxed middle lies at 2.24 eV.", "The potential's own barrier has no value, since the vacancy's forms shift against each other by 1.31 eV between supercells of 80 and 320 atoms. Taken as they stand, its energies give 1.58 eV in this supercell."]}, "run_times": {"this_property": ["HSE06 single point, 20 runs: from 29 s (20 atoms, 3×3×3 k-mesh) to 63 s (79 atoms, 1 k-point, charged cell) on 16 vCPUs (AMD EPYC), summing to 15 min.", "r²SCAN single point, 49 runs: from 9 s (20 atoms, 3×3×3 k-mesh) to 31 s (79 atoms, 1 k-point, charged cell) on 4 vCPUs (AMD EPYC), summing to 19 min.", "The learned potential PET-MAD, relaxations and nudged elastic bands for a vacancy's hops, then single points of the smaller cell in PET-OMat (79 atoms, at least 17 paths, minima and saddles relaxed again with 319 atoms): 32 min on 16 vCPUs (AMD EPYC).", "The learned potential PET-MAD, finite-difference Hessian to precondition DFT's steps, 11 runs (79 atoms): 62 s to 1.8 min each on 4 vCPUs, summing to 15 min.", "r²SCAN single point, 5 runs (79 atoms, 1 k-point, charged cell): 19 to 33 s each on 4 vCPUs (AMD EPYC), summing to 2.4 min.", "Together these used 15 vCPU-hours."]}}